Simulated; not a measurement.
{"formula": "Sc4AsP2S", "space_group": "P2/m", "property": "Bader charges", "method": {"name": "r²SCAN, with Bader's analysis of the density", "program": "our DFT code", "known_error": "In our tests on over 100 crystals, our DFT code's and VASP's mean charges of an element differed by 0.01 e in the median, and by about 0.3 e at most, in perchlorates, where our DFT code's match a calculation with all the electrons."}, "notes": ["A Bader charge is not an oxidation state: in a salt it's usually smaller, and in an alloy it also counts how the atoms share the space.", "Our own script averages the atoms' charges, and gives any maximum of the density on a bond between two like atoms of a non-metal or metalloid to those atoms.", "Electrons between the atoms, as in an electride, count as an atom's unless the density has a maximum there."], "structure": {"cell": {"a": 6.527, "b": 3.769, "c": 6.537, "beta": 109.42}, "sites": [["Sc", "2m", 0.2469, 0, 0.7414], ["Sc", "2n", 0.253, 0.5, 0.2576], ["As", "1a", 0, 0, 0], ["P", "1f", 0, 0.5, 0.5], ["P", "1g", 0.5, 0, 0.5], ["S", "1e", 0.5, 0.5, 0]], "relaxed_in": "r²SCAN", "starting_structure": "a calculated one from the Alexandria database"}, "values": {"mean_charges_e": {"Sc": 1.7, "As": -1.69, "P": -1.81, "S": -1.48}, "mean_basin_volumes_Å3": {"Sc": 10.7, "As": 28.7, "P": 27.2, "S": 25.9}}, "ground_state": {"method": "r²SCAN", "program": "our DFT code", "energy_above_hull_meV_per_atom": 4, "magnetic_order": "none"}, "run_times": {"this_property": ["Our DFT code, r²SCAN single point with Bader charges (8 atoms, 616 k-points): 10 s on 16 vCPUs (AMD EPYC)."]}}